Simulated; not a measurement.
{"formula": "ScVO4", "space_group": "I4_1/amd", "property": "point defect", "of": {"defect": "Sm on Sc's site"}, "method": {"name": "HSE06 supercell at one k-point, with the atoms relaxed from where r²SCAN left them after a search in PBEsol, and corrected for its size, with r²SCAN's changes of energy in a larger supercell of 192 atoms, with the 4f electrons of Sm held in the core, as many as Sm³⁺ has", "program": "VASP 6.6.1, with our DFT code for the band gap and the permittivities, and pydefect 0.10.1 for the correction", "known_error": "This sort of defect wasn't checked systematically, but donors' levels deeper than 0.1 eV were 0.3 eV from measured ones on average, and anion vacancies' 0.5 eV; any level at which the 4f shell of Sm gains or loses an electron is missing, and so is any charge that needs one; those tests had no larger supercell and no relaxation in the hybrid."}, "notes": ["Charges from +2 to −2 were calculated, in a supercell of 72 atoms whose images lie 9.6 Å apart. There, at one mean-value k-point, away from Γ, VASP relaxed 20 defect structures with PBEsol, and then, with r²SCAN, the best at each charge that the defect held. A relaxation stops, often at its first step in the second functional, once it is predicted to gain under 4 meV more in the first or 8 meV in the second, and that gain is counted. One that runs out of steps may have up to 50 meV left. The size correction (after Kumagai and Oba) uses a static permittivity of 13 to 28 by axis.", "The 4f electrons of Sm are held in the core, so any band edge, level or trapping that they would bring is left out.", "An electron that might trap itself beside it wasn't sought. This Sm has no valence electron left to give once the defect's charge is 0, so at +2 the further holes are on the host's atoms, some of which may have formed a new bond. Only the nearest neighbours are listed, so longer bonds may be left out.", "In such a compound of V, HSE06's gap may be too wide as well as too narrow, and the levels' depths err with it.", "The remaining notes are on the crystal's structure and ground state.", "In our tests on thirteen oxides of pentavalent V, the gap in r²SCAN was from 13% narrower than the measured one to 30% wider, and more often wider."], "caution": "Some of these results are doubtful; see the notes after them.", "structure": {"origin_choice": 2, "cell": {"a": 6.781, "c": 6.116}, "sites": [["Sc", "4a", 0, 0.75, 0.125], ["V", "4b", 0, 0.25, 0.375], ["O", "16h", 0, 0.0571, 0.197]], "relaxed_in": "r²SCAN", "starting_structure": "a measured one from the Crystallography Open Database"}, "values": {"host_band_gap_eV": 4.24, "stable_charges": null, "transition_levels": [{"charges": "+2/0", "above_valence_band_eV": null, "below_conduction_band_eV": null}]}, "ground_state": {"method": "r²SCAN", "program": "our DFT code", "energy_above_hull_meV_per_atom": 0, "magnetic_order": "none"}, "notes_on_the_results": {"notes": ["VASP then relaxed the perfect cell and three of the defect's structures in HSE06, on the same lattice. The perfect cell's atoms moved by up to 0.01 Å, which gained 0.13 eV, and the defect's structures were given the same moves beforehand. The valence-band top is the perfect cell's highest level, moved by r²SCAN's step from its k-point to the true top. The gap of 4.24 eV is HSE06's by our DFT code on r²SCAN's structure, plus the 0.08 eV by which relaxing widened it at the cell's k-point.", "The study in r²SCAN has these doubts. At a charge of +1 no opposite charge draws the hole, and the perfect crystal may trap one about as deeply, as it did in about half of our other such cases. So that charge's energy and levels aren't settled. Whether a charge more positive than 0 is stable isn't known, since that turns on an energy that this method can't give. The hybrid started only from its structures, so a level beside a charge of +1 isn't settled here either.", "With r²SCAN, VASP also relaxed the states that are stable or nearly so in a larger supercell, of 192 atoms whose images lie 13.6 Å apart, and corrected them likewise. That changed their energies by −0.05 eV at +2, +0.09 eV at +1 and +0.03 eV at 0. HSE06 wasn't run in that cell, and its energies at those charges are given the same changes.", "As the Fermi level rises through the gap, the defect's charge seems to go from +2 to 0. (+2/0) isn't settled, and came out 0.36 eV above the valence-band top and 3.88 eV below the conduction-band bottom. It takes more than one electron at once (negative U), and there the charge +1 lies 0.11 eV higher. No negative state was found to be stable in the gap.", "Counting from the valence-band top, the study from r²SCAN's energies, in HSE06's gap of 4.16 eV on r²SCAN's structure, has (+2/+1) unsettled at 0.13 eV; (+1/0) at 0.25 eV. That study's energy at a charge of +1 isn't plain r²SCAN's, whose self-interaction tends to spread a carrier. The trapped hole's energy is taken from its orbital, as calculated in the same structure without that carrier. Not all of that study's levels are settled.", "At a charge of 0, it has 8 O at 2.28 to 2.44 Å, where Sc had 8 O at 2.14 to 2.37 Å. At a charge of +2, it has 8 O at 2.19 to 2.55 Å, where Sc had 8 O at 2.14 to 2.37 Å, and one O atom has moved 1.0 Å off its site.", "The defect's own relaxation in HSE06 gained 0.05 eV at +2, 0.04 eV at +1 and 0.01 eV at 0.", "The following capture's numbers are only for information, and aren't settled, since one of its two states isn't counted as stable. At a charge of +2 the defect can capture an electron from the conduction-band bottom, which frees 3.77 eV. The atoms then move, by 8.5 amu^½ Å in mass-weighted distance, and give 3.21 eV to phonons, so the emission peaks at 0.56 eV. Of that relaxation, 0.35 eV is the correction for the cell's size, mostly for the ions' polarisation beyond it. The motion and its forces are only those within the cell. By the forces that set off that motion, the phonons' mean energy is 43 meV, and so the Huang–Rhys factor is 74. That makes the band 0.88 eV wide at half its height in the cold, and 1.06 eV at 300 K. The two states' parabolas cross 0.02 eV up, which is the classical barrier to capture without light. Any error in HSE06's gap passes into these energies. This capture is at the level (+2/+1), 0.47 eV above the valence-band top and 3.77 eV below the conduction-band bottom. That isn't among the levels above, since the state at a charge of +1 misses being stable by 0.11 eV where it comes nearest. In that state, with one unpaired electron and 73% of the atoms' spin on two O, it has 8 O at 2.27 to 2.44 Å, where Sc had 8 O at 2.14 to 2.37 Å."]}, "run_times": {"this_property": ["Our DFT code, r²SCAN single point (12 atoms, 4×4×4 k-mesh): 4 s on 4 vCPUs (Intel Xeon).", "Our DFT code, HSE06 single point (12 atoms, 32 k-points): 7 s on 16 vCPUs (AMD EPYC).", "Our DFT code, r²SCAN single point with band energies (12 atoms, 5×5×5 k-mesh, bands at 4 k-points): 4 s on 4 vCPUs (Intel Xeon).", "Our DFT code, r²SCAN DFPT Γ-point phonons, permittivity and Born charges with their ground state (12 atoms, 4×4×4 k-mesh, further k-points of its own for the field's response): 4 s on one H100 GPU.", "pydefect, finite-size charge corrections, 30 runs: 2 to 4 s each on 4 vCPUs, summing to 72 s.", "Its runs, timed or not, include those on the perfect crystal, and the semilocal search for the defect's structures."]}}